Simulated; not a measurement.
{"formula": "La5Sn2N2", "space_group": "P4/mmm", "property": "Bader charges", "method": {"name": "r²SCAN+rVV10, with Bader's analysis of the density", "program": "our DFT code", "known_error": "In our tests on over 100 crystals, our DFT code's and VASP's mean charges of an element differed by 0.01 e in the median, and by about 0.3 e at most, in perchlorates, where our DFT code's match a calculation with all the electrons."}, "notes": ["Sites are numbered by element in the order of the structure's list, and are given only where an element's atoms differ by 0.05 e or more.", "A Bader charge is not an oxidation state: in a salt it's usually smaller, and in an alloy it also counts how the atoms share the space.", "Our own script averages the atoms' charges, and gives any maximum of the density on a bond between two like atoms of a non-metal or metalloid to those atoms.", "Electrons between the atoms, as in an electride, count as an atom's unless the density has a maximum there.", "The values leave out spin–orbit coupling."], "structure": {"cell": {"a": 5, "c": 10.038}, "sites": [["La", "1a", 0, 0, 0], ["La", "4i", 0, 0.5, 0.2834], ["Sn", "1c", 0.5, 0.5, 0], ["Sn", "1d", 0.5, 0.5, 0.5], ["N", "2g", 0, 0, 0.2394]], "relaxed_in": "r²SCAN+rVV10", "starting_structure": "a calculated one from the Alexandria database"}, "values": {"mean_charges_e": {"La": 1.49, "Sn": -1.94, "N": -1.79}, "charges_of_unlike_sites_e": {"La1": 1.57, "La2": 1.47}, "mean_basin_volumes_Å3": {"La": 24.2, "Sn": 47.2, "N": 17.8}}, "ground_state": {"method": "r²SCAN+rVV10", "program": "our DFT code", "energy_above_hull_meV_per_atom": 43, "magnetic_order": "none"}, "run_times": {"this_property": ["Our DFT code, r²SCAN+rVV10 single point with Bader charges (9 atoms, 384 k-points): 31 s on 4 vCPUs (AMD EPYC)."]}}